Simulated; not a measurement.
{"formula": "MgTa2Ir3Sb3", "space_group": "Cc", "property": "electric field gradients and quadrupole couplings", "method": {"name": "r²SCAN", "program": "dft", "known_error": "These runs use's own PAW data, which differ from the ground state's."}, "notes": ["The gradients are for atoms at rest. Vzz is the tensor's principal value of largest size. A coupling is the size of eQVzz/h, for the isotope's tabulated quadrupole moment Q (Stone, IAEA, INDC(NDS)-0833, 2021). A site's number counts its element's sites in the structure's order.", "Spin–orbit coupling is left out, which can move the gradients at and beside Ta, Ir and Sb. In our tests it moved some heavy elements' by next to nothing, and Bi's in Bi₂Se₃ by over half."], "caution": "Some of these results are doubtful; see the notes after them.", "structure": {"cell": {"a": 7.608, "b": 13.17, "c": 7.614, "beta": 109.51}, "sites": [["Mg", "4a", 0, 0.0856, 0], ["Ta", "4a", 0.0027, 0.2517, 0.5052], ["Ta", "4a", 0.0048, 0.4168, 0.0051], ["Ir", "4a", 0.3644, 0.4065, 0.1145], ["Ir", "4a", 0.3721, 0.2402, 0.6373], ["Ir", "4a", 0.3969, 0.0833, 0.1368], ["Sb", "4a", 0.2417, 0.0774, 0.7565], ["Sb", "4a", 0.2508, 0.2468, 0.2578], ["Sb", "4a", 0.2662, 0.4198, 0.7488]], "relaxed_in": "r²SCAN", "starting_structure": "a calculated one from the Open Quantum Materials Database"}, "values": {"sites": {"Mg": {"Vzz_1e21_V_per_m2": -0.38, "asymmetry": 0.56, "isotope": "25Mg", "quadrupole_coupling_size_MHz": 1.84, "highest_NQR_line_MHz": 0.524}, "Ta1": {"Vzz_1e21_V_per_m2": 1.95, "asymmetry": 0.59, "isotope": "181Ta", "quadrupole_coupling_size_MHz": 150, "highest_NQR_line_MHz": 30.9}, "Ta2": {"Vzz_1e21_V_per_m2": -2.75, "asymmetry": 0.48, "isotope": "181Ta", "quadrupole_coupling_size_MHz": 211, "highest_NQR_line_MHz": 44.0}, "Ir1": {"Vzz_1e21_V_per_m2": -5.47, "asymmetry": 0.49, "Vzz_axis": "towards a neighbouring Sb", "isotope": "191Ir", "quadrupole_coupling_size_MHz": 108, "highest_NQR_line_MHz": 56.1}, "Ir2": {"Vzz_1e21_V_per_m2": 3.04, "asymmetry": 0.66, "Vzz_axis": "at 35° to its shortest bond (to Ta)", "isotope": "191Ir", "quadrupole_coupling_size_MHz": 60.0, "highest_NQR_line_MHz": 32.1}, "Ir3": {"Vzz_1e21_V_per_m2": 1.02, "asymmetry": 0.99, "isotope": "191Ir", "quadrupole_coupling_size_MHz": 20.0, "highest_NQR_line_MHz": 11.5}, "Sb1": {"Vzz_1e21_V_per_m2": -6.04, "asymmetry": 0.42, "isotope": "121Sb", "quadrupole_coupling_size_MHz": 79.2, "highest_NQR_line_MHz": 23.0}, "Sb2": {"Vzz_1e21_V_per_m2": 2.96, "asymmetry": 0.51, "isotope": "121Sb", "quadrupole_coupling_size_MHz": 38.9, "highest_NQR_line_MHz": 11.2}, "Sb3": {"Vzz_1e21_V_per_m2": 6.05, "asymmetry": 0.98, "isotope": "121Sb", "quadrupole_coupling_size_MHz": 79.4, "highest_NQR_line_MHz": 21.1}}}, "ground_state": {"method": "r²SCAN", "program": "dft", "energy_above_hull_meV_per_atom": 0, "magnetic_order": "none"}, "notes_on_the_results": {"notes": ["By Löwdin's projections in the DFT code, Ir1's d orbitals hold 8.25 electrons, and dxy + dx²−y² − (dxz + dyz)/2 − dz² is −0.17, with z along the axis of Vzz; Ir2's d orbitals hold 8.16 electrons, and dxy + dx²−y² − (dxz + dyz)/2 − dz² is +0.08, with z along the axis of Vzz; Ir3's d orbitals hold 8.15 electrons, and dxy + dx²−y² − (dxz + dyz)/2 − dz² is +0.07, with z along the axis of Vzz. These counts move charge from anions to cations, so they compare only between sites with like neighbours, and to about 0.03 electron. A positive imbalance makes Vzz more positive, but uneven p orbitals, which aren't counted, often outweigh it.", "The gradient at Ir1, Ir2 and Ir3 is less sure than the known error says.", "Where the asymmetry is near 1, Vzz's sign and axis say little.", "The remaining notes are on the crystal's structure and ground state.", "Without spin–orbit coupling, a narrow gap in r²SCAN of a compound of Sb, Te, Hg or Tl can be too wide as well as too narrow."]}, "run_times": {"this_property": ["r²SCAN single point with electric field gradients (18 atoms, 96 k-points): 2.7 min on 4 vCPUs (Intel Xeon).", "r²SCAN single point (18 atoms, 96 k-points): 35 s on 16 vCPUs (AMD EPYC).", "Together these used 20 vCPU-minutes."]}}